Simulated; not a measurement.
{"formula": "RuS", "space_group": "P4/nmm", "property": "optical response and colour of a metal", "method": {"name": "r²SCAN+rVV10", "program": "dft", "known_error": "In our tests on 21 metals, its reflectance near 633 nm missed the measured one by 4 percentage points in the median, but by 19 to 28 in copper, TiN and AuAl₂, and in an earlier test by 38 in VN."}, "notes": ["The spectrum is that of independent particles, without local fields or spin–orbit coupling. The free electrons' damping isn't calculated, but taken as 0.1 eV. The transitions between bands are smeared by 0.1 eV, and their lifetimes, which would smooth peaks and dips, are left out.", "A reflectance is a flat surface's at normal incidence, and the colour is that of its mirror reflection in daylight. They and ε are means over polarisations. The film is free-standing and has that mean ε, and the sunlight is AM1.5G. The sphere is far smaller than the wavelength, and a value for a range is a mean over photon energy.", "Local fields would change ε most for light polarised perpendicular to its layers.", "The lowest plasmon is taken as the first energy at which ε₁ rises through zero with an ε₂ under 2, or under 5 if that zero is sharp. The strongest peak of energy loss can lie far higher. Over 8 eV ε₁ often grazes zero, so the plasmon can be many eV wide, and another zero could have counted. Its energy hasn't been tested against measurement."], "structure": {"origin_choice": 2, "cell": {"a": 3.868, "c": 4.793}, "sites": [["Ru", "2a", 0.75, 0.25, 0], ["S", "2c", 0.25, 0.25, 0.2554]], "relaxed_in": "r²SCAN+rVV10", "starting_structure": "a calculated one from the Alexandria database"}, "values": {"unscreened_plasma_energy_of_free_electrons_eV": 3.66, "least_unscreened_plasma_energy_over_polarisations_eV": 1.7, "polarisation_of_plasmon_and_onset": "across c", "lowest_plasmon_eV": 21.99, "interband_onset_eV": null, "reflectance_percent": {"450 nm": 45, "550 nm": 47, "633 nm": 42, "650 nm": 42}, "permittivity_at_633_nm": {"ε1": 15, "ε2": 13}, "interband_ε2": {"0.5 eV": 5.4, "0.75 eV": 4.1, "1 eV": 7.3, "1.25 eV": 8.0, "1.5 eV": 8.1, "2 eV": 13, "3 eV": 21, "5 eV": 3.6}, "colour_CIELAB": {"L*": 73, "a*": -4, "b*": 0, "C*": 4}, "sunlight_absorbed_by_an_opaque_piece_percent": 58, "daylight_through_a_10_nm_film_percent": 24, "width_of_hyperbolic_range_eV": 0.14, "absorption_of_a_small_sphere_in_water_um2_per_um3": {"400 to 700 nm": 9.6, "700 to 1350 nm": 3.7}, "mean_interband_ε2_from_800_to_2500_nm": 6.6}, "ground_state": {"method": "r²SCAN+rVV10", "program": "dft", "energy_above_hull_meV_per_atom": 147, "magnetic_order": "none"}, "notes_on_the_results": {"notes": ["The free electrons' plasma energy is 3.66 eV (4.3 across c and 1.7 along c). The plasmon is given for light polarised across c, where the crystal conducts best. That polarisation's ε₁ first rises through zero at 0.85 eV, but with an ε₂ of 9.9 that is too damped to count as a plasmon. The lowest zero that is sharp, or has little loss, is the plasmon at 21.99 eV. By axis, the lowest plasmons are: none under 8 eV (a zero at 0.85 eV is too damped) across c and 0.55 eV along c.", "Up to 8 eV, the mean ε₂ of the transitions between bands has local peaks of 22 at 3.3 eV and 7.5 at 7.4 eV. For light polarised across c, the ε₂ of the transitions between bands is already over 1 at 0.3 eV, the lowest energy that is looked at, so no onset is given. A clear window, in which it stays under 1 just above the plasmon, is looked for only where the plasmon lies under 5 eV.", "At 633 nm, by axis, ε is 17 + 17i across c and 11 + 4.6i along c. Depending on the polarisation, it reflects 47% across c and 32% along c, a contrast of 15 points.", "Between 0.5 and 5 eV, a small sphere of it in water absorbs with its most prominent peak at 0.81 eV, where its cross-section for each volume is 6.5 μm² per μm³ and ε is −3.2 + 9.6i for the polarisation that absorbs most. By 5 eV that cross-section has risen further, to 70. The sphere's plasmon needs ε₁ near −3.5 and a small ε₂.", "From 4.40 eV to 4.54 eV the crystal is hyperbolic: ε₁ is negative for one polarisation and positive for another, and in both larger in size than ε₂. The loss matters least at 4.48 eV, where ε is −7.4 + 6.4i across c and 4.5 + 0.81i along c. Its lower end is set by the negative ε₁, and just beyond it ε is −8.3 + 8.6i across c. Its upper end is set by the negative ε₁, and just beyond it ε is −6.0 + 6.1i across c."]}, "run_times": {"this_property": ["r²SCAN+rVV10 single point with independent-particle optics (4 atoms, 768 k-points, 384-point k-mesh for the optics, 56 bands, k·p interpolation between the k-points): 25 s on 4 vCPUs (AMD EPYC)."]}}